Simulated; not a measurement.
{"formula": "K3Tl3NiBr8", "space_group": "R-3m", "property": "refractive index and optical absorption", "method": {"name": "r²SCAN+U+rVV10 by independent particles, moved to HSE06's gap, without excitons, local fields, phonons or spin–orbit coupling", "program": "dft", "known_error": "We have no test on magnets, and in our tests on 54 other crystals with direct gaps over 1.2 eV, it missed the refractive index measured below the gap by 3% on average."}, "notes": ["In a magnet one shift for all transitions is crude, and those within an ion's own shell, which colour many such crystals, are missing. If p, d or f levels of Tl form a band edge, spin–orbit coupling mixes them, which can brighten a weak or forbidden transition, though not one that parity forbids, and can shrink the spread between polarisations.", "Spin–orbit coupling, which is left out, narrows the band gap by an estimated 0.06 eV, and may move the onsets by as much.", "The onsets share the error of HSE06's gap. In our tests on 44 magnetic insulators of 3d metals, HSE06 missed the measured gap, mostly an edge of absorption, by 0.7 eV on average, and was usually too wide.", "The remaining notes are on the crystal's structure and ground state.", "In our tests on five chlorides and bromides, the gap in r²SCAN with a U was up to 1.5 eV too narrow.", "r²SCAN+U+rVV10 can choose the wrong magnetic order, or give one to a crystal that really has none."], "caution": "Some of these results are doubtful; see the notes after them.", "values": {"refractive_index_at_long_wavelengths": 1.84, "electronic_permittivity": 3.37, "refractive_index_at_589_nm": 1.89, "refractive_index_at_589_nm_by_polarisation": {"across c": 1.87, "along c": 1.93}, "birefringence_at_long_wavelengths": 0.055, "birefringence_at_589_nm": 0.064, "abbe_number": 22, "onset_of_direct_absorption_at_1_per_μm_eV": 4.16, "onset_above_band_gap_eV": 1.05, "onset_of_direct_absorption_at_10_per_μm_eV": 5.09, "direct_absorption_at_589_nm_per_μm": 0, "efficiency_of_an_ideal_solar_cell_0.5_μm_thick_by_direct_absorption_percent": 0.9}, "structure": {"cell": {"a": 9.089, "c": 22.697}, "sites": [["K", "9d", 0.5, 0, 0.5], ["Tl", "9e", 0.5, 0, 0], ["Ni", "3b", 0, 0, 0.5], ["Br", "6c", 0, 0, 0.2472], ["Br", "18h", 0.1361, 0.8639, 0.5666]], "relaxed_in": "r²SCAN+U+rVV10 (U = 2.4 eV on Ni)", "starting_structure": "a calculated one from the Alexandria database"}, "ground_state": {"method": "r²SCAN+U+rVV10", "program": "dft", "energy_above_hull_meV_per_atom": 57, "magnetic_order": "antiferromagnetic", "kind_of_order_is_decided_in_this_method": false}, "notes_on_the_results": {"notes": ["Every transition is moved up by 0.80 eV, which makes the least direct gap 3.21 eV, as in HSE06. The band gap in HSE06 is 3.12 eV, and without phonons nothing is absorbed between the two.", "The transition across r²SCAN+U+rVV10's least direct gap is forbidden or nearly so: its Kane energy 2|p|²/m is under 0.01 eV. The first transition at that point whose mean Kane energy is 1 eV or more lies 1.37 eV higher.", "Direct absorption that is under 1 per μm, but can still matter in a thick piece, begins at the least direct gap of 3.21 eV.", "Some polarisation reaches 1 per μm at 3.40 eV, but from 3.63 to 3.97 eV none does, and only at 4.18 eV do they all. By axis, it is first reached at 4.17 eV across c and 3.43 eV along c. In between, the strongest absorption falls back to 0.37 per μm, at 3.82 eV.", "Up to 10 eV, the mean ε₂, smoothed by 0.1 eV, has 5 peaks, of which the lowest in energy and the most prominent are 0.55 at 4.3 eV, 4.4 at 5.8 eV, 5.6 at 6.8 eV and 4.0 at 7.7 eV.", "Sunlight (AM1.5G) offers 1.3 mA/cm² above the band gap of 3.12 eV, of which a film 500 nm thick on a mirror, with no reflection at its front, absorbs 0.4 by direct transitions. With only the radiative loss of a perfect absorber with that gap, a film's efficiency would be 0.9%.", "A weaker band lies below the main absorption, and the onset at 1 per μm may be either's.", "The remaining notes are on the crystal's structure and ground state.", "The magnetic order is undecided, since the lowest states are too close to rank with confidence. The spins lie 9.1 Å or more apart and hardly couple, so they would be paramagnetic at all but the lowest temperatures.", "The gap depends on the order: in r²SCAN+U+rVV10 and on the same k-points, another state, with a net moment of 2.0 μB per formula unit, has a gap that is 0.06 eV narrower."]}, "run_times": {"this_property": ["HSE06 single point with band energies (30 atoms, 4 k-points, bands at 4 k-points, spin-polarised): 77 s on 32 vCPUs (Intel Xeon).", "r²SCAN+U+rVV10 single point with independent-particle optics (30 atoms, 32 k-points, 333 bands, k·p interpolation between the k-points, spin-polarised): 6.0 min on 16 vCPUs (Intel Xeon).", "r²SCAN+U+rVV10 single point with independent-particle optics (30 atoms, 32 k-points, 1 k-point for the optics, 71 empty bands, spin-polarised): 2.1 min on 16 vCPUs (AMD EPYC).", "Together these used 2.9 vCPU-hours."]}}